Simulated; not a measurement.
{"formula": "NiPtCuIn", "space_group": "F-43m", "property": "plasma frequency and Fermi velocity", "method": {"name": "r²SCAN", "program": "The DFT code and BoltzTraP2 26.3.1", "known_error": "In our tests on 28 metals, its plasma frequencies missed the measured ones by 13% in the median and were mostly too high, most of all in the magnets Fe and FeSn, at 1.7 and 2.6 times the measured."}, "notes": ["BoltzTraP2 interpolated the bands from 120 irreducible k-points. The sums over the Fermi surface are at 300 K, without spin–orbit coupling. The plasma frequency is Drude's, unscreened. All electrons are taken to have one mean free path λ, which isn't calculated. Correlations that make electrons heavier are left out."], "structure": {"cell": {"a": 6.096}, "sites": [["Ni", "4a", 0, 0, 0], ["Pt", "4c", 0.25, 0.25, 0.25], ["Cu", "4b", 0.5, 0.5, 0.5], ["In", "4d", 0.75, 0.75, 0.75]], "relaxed_in": "r²SCAN", "starting_structure": "a calculated one from the Open Quantum Materials Database"}, "values": {"plasma_frequency_eV": 6.93, "rms_fermi_velocity_1e5_m_per_s": 7.64, "resistivity_times_mean_free_path_1e-16_ohm_m2": 7.83}, "ground_state": {"method": "r²SCAN", "program": "dft", "energy_above_hull_meV_per_atom": 119, "magnetic_order": "none"}, "notes_on_the_results": {"notes": ["On their own k-mesh, these sums have 0.45 states per eV and atom at the Fermi level."]}, "run_times": {"this_property": ["r²SCAN single point with band energies, 3 runs (4 atoms, 9×9×9 k-mesh): from 9 s (bands at 56 k-points) to 13 s (bands at 120 k-points) on 4 vCPUs (AMD EPYC), summing to 31 s.", "BoltzTraP2, band interpolation and Boltzmann transport, 2 runs (4 atoms, 3 bands): 7 s (120 irreducible k-points) and 8 s (56 irreducible k-points) on 4 vCPUs (AMD EPYC).", "Together these used 3.1 vCPU-minutes."]}}